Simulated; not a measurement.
{"film": "amorphous In–Ga–Zn oxide (In:Ga:Zn = 1:2:1)", "defect": "one added H", "series": "Added H atoms in amorphous In–Ga–Zn oxide (In:Ga:Zn = 1:2:1), from site to site", "method": "Plane-wave PAW DFT in our DFT code, at the one k-point (¼, ¼, ¼) and at the film's own fixed lattice. r²SCAN found the structures, with the middle of a smooth cutoff at 330 eV in the searches and then at 540 eV. HSE06, DD-PBE0 and HISS are single points at those structures, at 510 eV. DD-PBE0 has 1/ε∞ = 0.287 of exact exchange, by the film's calculated ε∞, and HISS is a double range-separated hybrid. An even number of electrons was relaxed without spin, and then tested for a lower magnetic state in r²SCAN, but in the hybrids only at saddles with a narrow gap. \"HSE06, relaxed\" is no single point, but has each structure converged again in HSE06. At each charge DFT relaxed starting structures about the site, and for a full shell that stayed there a learned potential proposed more. The lowest form at the site was taken, which needn't be the lowest in the cell. Where hops were searched, it then settled, step by step, into any lower minimum that it reaches with its electrons kept, either over less than 0.2 eV or, if that minimum is no hop away, by a way no higher than its lowest hop. Values are for the settled form unless they say otherwise. H was searched throughout one sphere, of radius 3.5 Å about an O, so its forms lie at different places. At +1 it's a hydroxyl. At −1 it was searched as H⁻ on metal, and separately as a hydroxyl beside two electrons that metals trap within 4.2 Å of the H, and a level takes the lower of those in each method unless it says otherwise. That second search mostly began by drawing two metals together as the O between them made way. It had no learned potential, hops or settling, so how fast its form arises is unknown, and charge 0 wasn't started from it. A hop moves an O or H by over 1.5 Å to another site, or changes what an H is bonded to. It keeps any trapped electrons at every minimum and saddle on its way, and in r²SCAN has a barrier back of at least 0.15 eV. Its barrier is r²SCAN's highest saddle over the start, with no zero-point energy or correction for images. Where it has several, those within 0.1 eV of that one were tested too, and some lower ones, as where its prefactor is large. Its rate adds the waiting time over any of them that lengthens the wait by a quarter or more in some method. An untested one may still be the slowest. A rate is along that one way, and counts no time in any minimum but the start. A hop's end may fall further. A single hop may be undone, so these aren't the activation energies of diffusion. Climbing-image nudged elastic bands (NEBs) ran towards the likeliest neighbouring minima. A saddle was sought at each hump, and any that converged was relaxed down both sides, until saddles, or NEBs with no hump, joined the two ends, or a few rounds had run. The lowest hops found are given, with each sort of end in turn. Rates are from harmonic transition-state theory with quantum modes and no thermal expansion, times Skodje and Truhlar's tunnelling factor for a parabolic barrier. A prefactor is one saddle's rate divided by exp(−barrier/kT), so it includes the zero-point energy, which the barrier leaves out. Every method's rate has r²SCAN's prefactor, in which any other mode within 15 cm⁻¹ of zero counts as 15. The modes are the whole cell's, at the lower cutoff. Structures and charges are r²SCAN's. In, Ga and Zn count as bonded to O within 2.65, 2.35 and 2.5 Å, and to H within 2.45, 2.2 and 2.25. A bond to O is broken or made if it passes that by 0.15 Å on both sides. Coordinates are in Å from the O, the vacant site, the H or the middle of two H.", "film's_making": "The film is modelled by 8 cubic, periodic and stoichiometric cells of 171 atoms, with no surface and no hydrogen of their own. A learned potential cooled each from a melt, at 10 K/ps from 1,900 to 700 K, at no pressure. r²SCAN relaxed the cells to zero pressure, though a cube keeps a shear stress of about 1 GPa, and aged them: it put a vacancy (neutral, and +2) or a proton at each O, or a hydride beside each metal atom, relaxed, undid that and relaxed again, and kept any form that was over 0.04 eV lower with no O–O or metal–metal bond. A wider search can still find lower ones. A sputtered or ALD film isn't made so, and its structure may differ.", "known_errors": "At 34 sites r²SCAN's search was repeated with twice the effort and another seed. Of their 50 lowest barriers, 37 stayed within 0.05 eV. The rest moved by a median of 24%, and three several-fold, mostly as the defect began in another form. At the full cutoff and with opposite finite differences, 12 hops' r²SCAN prefactors moved by 0.08 of a decade (root mean square; 20%), but the harmonic approximation itself wasn't tested. Converged again in cells eight times as large, in r²SCAN at the lower cutoff, 61 barriers moved by 0.10 eV (root mean square; 12% of their mean), and most where the defect rearranges the film widely. Nine more had saddles whose filled level lay over r²SCAN's conduction edge or within 0.3 eV of it, and at least four of those ionised. Even with their electrons kept at the defect, the nine fell by 25% on average (17% in HSE06 at those structures), and two by over 75%. At the same structures, 31 r²SCAN barriers differed in VASP by 0.05 eV (root mean square; 6%). Against the RPA at the same structures, 36 barriers of defects with H were on average 12% lower in r²SCAN, and 7 to 8% in HSE06 and DD-PBE0, while HISS's scattered by 12%. For 24 of bare vacancies, the root mean square difference was 5% in HSE06 and DD-PBE0, 10% in r²SCAN and 14% in HISS. ", "lab_check": "We found no measurement of single hops in a film, or of H⁻'s, so only H⁺'s long-range diffusion was tested. For H⁺ in crystalline In₂O₃, HSE06's diffusivity at 450 °C was 6 times the measured one, within our bar of 30 times, but its activation energy was 44% (0.21 eV) too high, which misses our bar of 25%. In amorphous InGaZnO₄, HSE06's diffusivity (a geometric mean of eight cells) was off from four measured ones by a factor of 12 (from the logarithms' root mean square), within the bar of 30, being about 12 times too low at 100 °C and 19 times too high at 400. Its activation energy was 54% (0.44 eV) over the slope through those four, which misses the bar of 25%, and the other methods' were 46 to 68% over. The search was widened after the first comparison, in which HSE06 had a factor of 14 and 61%. The four are from one study, by way of a later paper's figure, of films rich in H whose ratio we took to be 1:1:1, and don't lie on one line: deuterium's slope up to 200 °C is 0.89 eV, and H's from 300 °C is 1.29. In crystalline ZnO, where we set no bar as measured slopes disagree, HSE06's diffusivity at 300 °C was about 85 times two measured ones, which traps may lower. Models of films' anneals and transistors' drift that were built on like calculations have missed their tests against measurements.", "cell": {"atoms": "In18 Ga36 Zn18 O99", "side_Å": 12.86, "film's_density_g/cm³": 5.66}, "site": "cell 1, site 136, an O that was chosen at random, apart from its cell's others", "charges": [{"charge": "+1", "start": {"hydrogen_is": "a hydroxyl", "hydrogen": [{"nearest_O_Å": 0.981, "next_O_Å": 1.87, "between_those_O_Å": 2.83, "nearest_O's_metals": "Ga at 1.92 Å (4 O), Ga at 1.99 Å (5 O)", "Bader_charge_e": 0.61}]}, "search": "19 relaxations at neighbouring places, 38 NEBs and 46 saddles", "hops": [{"hop": "the proton moves to another O", "saddles_on_the_way": 3, "H_moves_Å": [1.75], "film's_change": {"furthest_move": "Zn by 0.90 Å", "move_over_0.5_Å": "1 Zn, 2 Ga and 3 O", "bonds_broken": "1 Ga–O and 1 Zn–O", "bonds_made": "1 Ga–O and 1 Zn–O"}, "saddle": {"its_unstable_mode_moves_most": "H", "hydrogen": [{"nearest_O_Å": 1.15, "next_O_Å": 1.32, "between_those_O_Å": 2.45, "nearest_O's_metals": "Ga at 1.93 Å (4 O), Zn at 2.00 Å (4 O), In at 2.37 Å (6 O)", "Bader_charge_e": 0.61}], "atoms_within_3.5_Å_of_the_moving_H_xyz": "H 0.00 0.00 0.00; O -0.58 0.74 0.66; O 0.92 -0.61 -0.71; Ga 0.85 1.97 0.25; Ga 0.99 -2.18 0.32; Zn -2.34 0.86 -0.30; O 0.20 -1.76 2.01; Ga 0.95 -0.65 -2.57; O 2.44 1.21 0.73; In -0.57 0.05 2.92; O -0.71 -2.88 -0.42; O 0.66 2.67 -1.42; O -0.50 0.36 -3.15; O -3.15 -0.79 -0.78", "imaginary_wavenumber_cm⁻¹": 545}, "end": {"hydrogen_is": "a hydroxyl", "hydrogen": [{"nearest_O_Å": 0.985, "next_O_Å": 1.99, "between_those_O_Å": 2.88, "nearest_O's_metals": "Ga at 1.97 Å (4 O), Zn at 2.07 Å (4 O), In at 2.44 Å (6 O)", "Bader_charge_e": 0.61}]}, "end_over_the_start_eV": {"r²SCAN": 0.55, "HSE06": 0.46, "DD-PBE0": 0.42, "HISS": 0.27, "HSE06, relaxed": 0.46}, "barrier_eV": {"r²SCAN": 0.83, "HSE06": 0.77, "DD-PBE0": 0.75, "HISS": 0.66, "HSE06, relaxed": 0.77}, "barrier's_range_across_methods": {"eV": 0.17, "percent_of_their_mean": 22}, "zero-point_change_eV": -0.08, "other_saddles_that_slow_it": [{"over_r²SCAN's_highest_eV": {"r²SCAN": -0.03, "HSE06": -0.05, "DD-PBE0": -0.06, "HISS": -0.08}, "imaginary_wavenumber_cm⁻¹": 26, "zero-point_change_eV": 0.01, "prefactor_THz": {"100 °C": 2.5, "250 °C": 2.7, "400 °C": 2.6}}], "rates": {"100 °C": {"prefactor_THz": 59.0, "log10_of_the_rate_per_second": {"r²SCAN": 1.6, "HSE06": 2.6, "DD-PBE0": 2.9, "HISS": 4.3, "HSE06, relaxed": 2.5}, "range_in_decades": 2.7, "H's_rate_over_D's": 1.4}, "250 °C": {"prefactor_THz": 28.0, "log10_of_the_rate_per_second": {"r²SCAN": 4.7, "HSE06": 5.4, "DD-PBE0": 5.6, "HISS": 6.6, "HSE06, relaxed": 5.3}, "range_in_decades": 1.9, "H's_rate_over_D's": 1.3}, "400 °C": {"prefactor_THz": 19.0, "log10_of_the_rate_per_second": {"r²SCAN": 6.3, "HSE06": 6.9, "DD-PBE0": 7.1, "HISS": 7.8, "HSE06, relaxed": 6.9}, "range_in_decades": 1.5, "H's_rate_over_D's": 1.3}}, "notes": ["Its rates, and H's over D's (in r²SCAN), count the other saddle given too, while the barrier and the prefactor beside them are those of r²SCAN's highest alone. A height over it is from single points at both saddles, as the search left them, with spin tested only at a narrow gap. Relaxed HSE06 takes HSE06's."]}, {"hop": "the proton moves to another O", "saddles_on_the_way": 2, "at_the_highest": "H turns on its O", "H_moves_Å": [3.22], "film's_change": {"furthest_move": "O by 0.81 Å", "move_over_0.5_Å": "3 O and 2 Ga", "bonds_broken": "1 Ga–O", "bonds_made": "2 Ga–O"}, "saddle": {"its_unstable_mode_moves_most": "H", "hydrogen": [{"nearest_O_Å": 0.961, "next_O_Å": 2.14, "between_those_O_Å": 3.03, "nearest_O's_metals": "Ga at 1.87 Å (5 O), Ga at 2.05 Å (5 O)", "Bader_charge_e": 0.54}], "atoms_within_3.5_Å_of_the_moving_H_xyz": "H 0.00 0.00 0.00; O -0.09 -0.08 -0.95; O 0.94 0.72 1.79; Zn -0.93 -0.28 1.91; Ga 2.16 0.06 0.51; Ga -1.90 0.04 -1.40; O -2.43 -0.11 0.62; O -0.09 -1.97 1.64; Ga 1.07 -1.29 -2.14; O 2.25 1.51 -0.92; O 2.43 -1.28 -0.88; O -2.59 1.80 -1.11; O -0.34 -2.39 -2.46; O -1.54 1.29 2.86", "imaginary_wavenumber_cm⁻¹": 500}, "end": {"hydrogen_is": "a hydroxyl", "hydrogen": [{"nearest_O_Å": 0.999, "next_O_Å": 1.69, "between_those_O_Å": 2.63, "nearest_O's_metals": "Ga at 1.98 Å (5 O), Ga at 2.15 Å (5 O), Ga at 2.19 Å (6 O)", "Bader_charge_e": 0.6}]}, "end_over_the_start_eV": {"r²SCAN": 0.4, "HSE06": 0.37, "DD-PBE0": 0.36, "HISS": 0.29, "HSE06, relaxed": 0.37}, "barrier_eV": {"r²SCAN": 1.09, "HSE06": 1.1, "DD-PBE0": 1.09, "HISS": 1.02, "HSE06, relaxed": 1.11}, "barrier's_range_across_methods": {"eV": 0.09, "percent_of_their_mean": 8}, "zero-point_change_eV": -0.01, "rates": {"100 °C": {"prefactor_THz": 11.0, "log10_of_the_rate_per_second": {"r²SCAN": -1.7, "HSE06": -1.9, "DD-PBE0": -1.7, "HISS": -0.7, "HSE06, relaxed": -1.9}, "range_in_decades": 1.2, "H's_rate_over_D's": 1.5}, "250 °C": {"prefactor_THz": 12.0, "log10_of_the_rate_per_second": {"r²SCAN": 2.5, "HSE06": 2.4, "DD-PBE0": 2.6, "HISS": 3.3, "HSE06, relaxed": 2.4}, "range_in_decades": 0.9, "H's_rate_over_D's": 1.4}, "400 °C": {"prefactor_THz": 13.0, "log10_of_the_rate_per_second": {"r²SCAN": 4.9, "HSE06": 4.8, "DD-PBE0": 4.9, "HISS": 5.5, "HSE06, relaxed": 4.8}, "range_in_decades": 0.7, "H's_rate_over_D's": 1.4}}}, {"hop": "the proton moves to another O", "saddles_on_the_way": 1, "H_moves_Å": [1.84], "film's_change": {"furthest_move": "Zn by 1.00 Å", "move_over_0.5_Å": "2 Zn, 2 Ga and 2 O", "bonds_broken": "2 Ga–O and 3 Zn–O", "bonds_made": "2 Ga–O and 1 Zn–O"}, "saddle": {"its_unstable_mode_moves_most": "H", "hydrogen": [{"nearest_O_Å": 1.177, "next_O_Å": 1.32, "between_those_O_Å": 2.43, "nearest_O's_metals": "Ga at 1.95 Å (5 O), Ga at 1.97 Å (5 O), Zn at 2.12 Å (4 O)", "Bader_charge_e": 0.62}], "atoms_within_3.5_Å_of_the_moving_H_xyz": "H 0.00 0.00 0.00; O -0.55 0.33 -0.99; O 0.98 -0.59 0.66; Ga 0.95 -0.74 -1.68; Ga -0.72 2.28 -0.99; O 0.50 -2.47 -1.35; O 0.43 2.83 0.32; Ga 0.69 -1.98 2.00; Ga 0.45 2.11 2.03; Zn -2.31 -0.48 -1.83; O -1.01 1.11 2.60; O 2.40 0.36 -1.81; O -1.02 -2.56 1.26; Ga 2.62 -0.18 1.53; Zn -2.56 0.96 1.49; O -2.44 2.20 -0.02; O 2.10 1.36 2.33", "imaginary_wavenumber_cm⁻¹": 977}, "end": {"hydrogen_is": "a hydroxyl", "hydrogen": [{"nearest_O_Å": 0.973, "next_O_Å": 2.47, "between_those_O_Å": 2.85, "nearest_O's_metals": "Ga at 2.01 Å (4 O), Ga at 2.01 Å (5 O), Zn at 2.15 Å (4 O)", "Bader_charge_e": 0.58}]}, "end_over_the_start_eV": {"r²SCAN": 1.02, "HSE06": 0.99, "DD-PBE0": 0.96, "HISS": 0.84, "HSE06, relaxed": 0.99}, "barrier_eV": {"r²SCAN": 1.35, "HSE06": 1.37, "DD-PBE0": 1.38, "HISS": 1.38, "HSE06, relaxed": 1.38}, "barrier's_range_across_methods": {"eV": 0.04, "percent_of_their_mean": 3}, "zero-point_change_eV": -0.13, "rates": {"100 °C": {"prefactor_THz": 1500.0, "log10_of_the_rate_per_second": {"r²SCAN": -3.0, "HSE06": -3.4, "DD-PBE0": -3.5, "HISS": -3.4, "HSE06, relaxed": -3.4}, "range_in_decades": 0.5, "H's_rate_over_D's": 5.1}, "250 °C": {"prefactor_THz": 420.0, "log10_of_the_rate_per_second": {"r²SCAN": 1.7, "HSE06": 1.4, "DD-PBE0": 1.3, "HISS": 1.3, "HSE06, relaxed": 1.3}, "range_in_decades": 0.3, "H's_rate_over_D's": 3.1}, "400 °C": {"prefactor_THz": 220.0, "log10_of_the_rate_per_second": {"r²SCAN": 4.3, "HSE06": 4.1, "DD-PBE0": 4.0, "HISS": 4.0, "HSE06, relaxed": 4.0}, "range_in_decades": 0.3, "H's_rate_over_D's": 2.4}}}]}, {"charge": "−1", "start": {"hydrogen_is": "H on metal", "hydrogen": [{"nearest_O_Å": 2.394, "its_metals": "Ga at 1.67 Å (4 O), Zn at 1.74 Å (4 O)", "Bader_charge_e": -0.47}]}, "search": "22 relaxations at neighbouring places, 24 NEBs and 29 saddles", "ionising": "It can give electrons to the conduction band, as it becomes a hydroxyl. In r²SCAN the lowest such way found has its top 1.22 eV over the start. That is only an upper bound, and has no rate, since the band lies well over its true edge at this k-point.", "hops": [{"hop": "H moves among the metals", "saddles_on_the_way": 3, "at_the_highest": "a rearrangement on the way", "H_moves_Å": [2.96], "film's_change": {"furthest_move": "Ga by 1.66 Å", "move_over_0.5_Å": "2 Ga and 4 O", "bonds_broken": "1 Ga–O and 3 Zn–O", "bonds_made": "4 Ga–O"}, "saddle": {"its_unstable_mode_moves_most": "Ga", "hydrogen": [{"nearest_O_Å": 2.407, "its_metals": "Ga at 1.67 Å (3 O), Zn at 1.69 Å (4 O)", "Bader_charge_e": -0.5}], "moving_O's_metals": "Zn at 1.95 Å (5 O), Ga at 1.97 Å (5 O), Ga at 2.02 Å (6 O)", "atoms_within_3.5_Å_of_the_moving_O_xyz": "O 0.00 0.00 0.00; Zn 1.24 -0.31 -1.47; Ga -1.50 -0.56 -1.15; Ga 1.41 -0.06 1.45; Ga -1.68 1.79 0.63; O -2.71 0.41 0.01; O -1.10 -2.47 0.64; O 2.82 0.14 -0.02; O -0.50 2.75 -0.40; O -0.35 -1.47 -2.43; O 0.14 -0.60 2.80; Zn 0.71 -2.78 -0.07; O -1.18 0.95 -2.47; O 1.28 1.77 1.95; O 2.05 -2.12 1.21; Ga -1.15 -1.88 2.39; Ga 1.02 3.03 0.66; O 2.10 -2.19 -1.34", "imaginary_wavenumber_cm⁻¹": 66}, "end": {"hydrogen_is": "H on metal", "hydrogen": [{"nearest_O_Å": 2.438, "its_metals": "Zn at 1.70 Å (3 O), Ga at 1.71 Å (5 O)", "Bader_charge_e": -0.48}]}, "end_over_the_start_eV": {"r²SCAN": -0.33, "HSE06": -0.36, "DD-PBE0": -0.37, "HISS": -0.43, "HSE06, relaxed": -0.35}, "barrier_eV": {"r²SCAN": 0.4, "HSE06": 0.43, "DD-PBE0": 0.43, "HISS": 0.38, "HSE06, relaxed": 0.44}, "barrier's_range_across_methods": {"eV": 0.06, "percent_of_their_mean": 14}, "zero-point_change_eV": 0.0, "rates": {"100 °C": {"prefactor_THz": 3.4, "log10_of_the_rate_per_second": {"r²SCAN": 7.2, "HSE06": 6.8, "DD-PBE0": 6.7, "HISS": 7.3, "HSE06, relaxed": 6.6}, "range_in_decades": 0.8, "H's_rate_over_D's": 1.1}, "250 °C": {"prefactor_THz": 3.6, "log10_of_the_rate_per_second": {"r²SCAN": 8.7, "HSE06": 8.4, "DD-PBE0": 8.4, "HISS": 8.9, "HSE06, relaxed": 8.3}, "range_in_decades": 0.6, "H's_rate_over_D's": 1.1}, "400 °C": {"prefactor_THz": 3.7, "log10_of_the_rate_per_second": {"r²SCAN": 9.6, "HSE06": 9.4, "DD-PBE0": 9.3, "HISS": 9.7, "HSE06, relaxed": 9.3}, "range_in_decades": 0.4, "H's_rate_over_D's": 1.0}}}, {"hop": "H moves among the metals", "saddles_on_the_way": 3, "at_the_highest": "a rearrangement on the way", "H_moves_Å": [2.0], "film's_change": {"furthest_move": "Ga by 1.91 Å", "move_over_0.5_Å": "2 Ga, 11 O and 2 Zn", "bonds_broken": "3 In–O, 2 Ga–O and 2 Zn–O", "bonds_made": "1 In–O, 6 Ga–O and 2 Zn–O"}, "saddle": {"its_unstable_mode_moves_most": "Ga", "hydrogen": [{"nearest_O_Å": 2.348, "its_metals": "Zn at 1.64 Å (3 O), Ga at 1.77 Å (4 O)", "Bader_charge_e": -0.5}], "moving_O's_metals": "Ga at 1.92 Å (5 O), Zn at 1.93 Å (4 O), Ga at 2.35 Å (4 O)", "atoms_within_3.5_Å_of_the_moving_O_xyz": "O 0.00 0.00 0.00; Ga -1.41 -0.25 -1.28; Zn 1.42 0.08 -1.30; Ga -1.36 1.78 0.69; Ga 1.75 0.14 1.68; Zn 0.85 -2.40 -0.01; O -2.59 0.56 0.07; O -0.21 2.83 -0.30; O 0.34 -0.35 2.86; O -1.10 1.26 -2.41; O -0.28 -1.08 -2.74; O 2.97 0.42 0.10; O -0.58 -2.76 1.18; O 2.20 -1.84 -1.26; O 1.48 1.98 2.04; O 2.28 -1.84 1.34; Ga -0.92 -1.69 2.66", "imaginary_wavenumber_cm⁻¹": 104}, "end": {"hydrogen_is": "H on metal", "hydrogen": [{"nearest_O_Å": 2.535, "its_metals": "Ga at 1.60 Å (3 O), Zn at 1.88 Å (4 O)", "Bader_charge_e": -0.44}]}, "end_over_the_start_eV": {"r²SCAN": -0.2, "HSE06": -0.25, "DD-PBE0": -0.26, "HISS": -0.23, "HSE06, relaxed": -0.24}, "barrier_eV": {"r²SCAN": 0.5, "HSE06": 0.53, "DD-PBE0": 0.53, "HISS": 0.49, "HSE06, relaxed": 0.53}, "barrier's_range_across_methods": {"eV": 0.05, "percent_of_their_mean": 9}, "zero-point_change_eV": -0.01, "other_saddles_that_slow_it": [{"over_r²SCAN's_highest_eV": {"r²SCAN": -0.03, "HSE06": -0.08, "DD-PBE0": -0.08, "HISS": -0.02}, "imaginary_wavenumber_cm⁻¹": 114, "zero-point_change_eV": -0.01, "prefactor_THz": {"100 °C": 4.5, "250 °C": 3.9, "400 °C": 3.7}}], "rates": {"100 °C": {"prefactor_THz": 12.0, "log10_of_the_rate_per_second": {"r²SCAN": 6.0, "HSE06": 5.8, "DD-PBE0": 5.8, "HISS": 6.1, "HSE06, relaxed": 5.9}, "range_in_decades": 0.3, "H's_rate_over_D's": 1.2}, "250 °C": {"prefactor_THz": 12.0, "log10_of_the_rate_per_second": {"r²SCAN": 7.8, "HSE06": 7.8, "DD-PBE0": 7.8, "HISS": 7.9, "HSE06, relaxed": 7.8}, "range_in_decades": 0.1, "H's_rate_over_D's": 1.1}, "400 °C": {"prefactor_THz": 13.0, "log10_of_the_rate_per_second": {"r²SCAN": 8.9, "HSE06": 8.8, "DD-PBE0": 8.8, "HISS": 8.9, "HSE06, relaxed": 8.9}, "range_in_decades": 0.1, "H's_rate_over_D's": 1.1}}, "notes": ["Its rates, and H's over D's (in r²SCAN), count the other saddle given too, while the barrier and the prefactor beside them are those of r²SCAN's highest alone. A height over it is from single points at both saddles, as the search left them, with spin tested only at a narrow gap. Relaxed HSE06 takes HSE06's."]}, {"hop": "H moves among the metals", "saddles_on_the_way": 3, "H_moves_Å": [3.21], "film's_change": {"furthest_move": "Ga by 1.68 Å", "move_over_0.5_Å": "1 Ga and 2 O", "bonds_broken": "1 In–O, 1 Ga–O and 3 Zn–O", "bonds_made": "3 Ga–O"}, "saddle": {"its_unstable_mode_moves_most": "H", "hydrogen": [{"nearest_O_Å": 2.185, "its_metals": "Zn at 1.59 Å (3 O), Zn at 1.77 Å (3 O)", "Bader_charge_e": -0.41}], "atoms_within_3.5_Å_of_the_moving_H_xyz": "H 0.00 0.00 0.00; Zn 0.34 -0.50 -1.47; Zn 0.29 0.67 1.61; O -0.74 -0.91 1.84; O 0.29 2.25 0.53; O 0.12 -2.36 -0.88; O 2.10 0.55 -1.35; Ga -0.11 -2.39 0.92; O -1.70 0.90 -1.85; Ga 1.81 2.27 -0.66; In -3.11 0.44 -0.42; O 0.28 -0.30 -3.39", "imaginary_wavenumber_cm⁻¹": 242}, "end": {"hydrogen_is": "H on metal", "hydrogen": [{"nearest_O_Å": 2.397, "its_metals": "Zn at 1.75 Å (3 O), In at 1.85 Å (5 O)", "Bader_charge_e": -0.4}]}, "end_over_the_start_eV": {"r²SCAN": 0.14, "HSE06": -0.02, "DD-PBE0": -0.07, "HISS": -0.27}, "barrier_eV": {"r²SCAN": 0.99, "HSE06": 0.88, "DD-PBE0": 0.84, "HISS": 0.65, "HSE06, relaxed": 0.89}, "barrier's_range_across_methods": {"eV": 0.34, "percent_of_their_mean": 40}, "zero-point_change_eV": 0.06, "rates": {"100 °C": {"prefactor_THz": 3.9, "log10_of_the_rate_per_second": {"r²SCAN": -0.7, "HSE06": 0.7, "DD-PBE0": 1.3, "HISS": 3.8, "HSE06, relaxed": 0.5}, "range_in_decades": 4.5, "H's_rate_over_D's": 1.4}, "250 °C": {"prefactor_THz": 5.7, "log10_of_the_rate_per_second": {"r²SCAN": 3.2, "HSE06": 4.2, "DD-PBE0": 4.7, "HISS": 6.5, "HSE06, relaxed": 4.2}, "range_in_decades": 3.2, "H's_rate_over_D's": 1.3}, "400 °C": {"prefactor_THz": 6.7, "log10_of_the_rate_per_second": {"r²SCAN": 5.4, "HSE06": 6.2, "DD-PBE0": 6.6, "HISS": 8.0, "HSE06, relaxed": 6.1}, "range_in_decades": 2.5, "H's_rate_over_D's": 1.2}}, "notes": ["At the end, relaxing in HSE06 led to another structure, with a move of 0.5 Å, so that has no value."]}]}], "note_on_the_runs": "A run of rough relaxations has up to four, with the time of all and the steps of the longest.", "run_times": ["rough r²SCAN relaxations of a search, in our DFT code, 11 runs (172 atoms): 160 to 479 s each on 8 vCPUs (AMD EPYC).", "rough r²SCAN bands, with their saddles and descents, in our DFT code, 62 runs (172 atoms): 125 to 2,394 s each on 8 vCPUs (AMD EPYC, Intel Xeon).", "r²SCAN saddle search and single point, in our DFT code, 7 runs (172 atoms): 227 to 978 s each on 8 vCPUs (AMD EPYC, Intel Xeon).", "single points in HSE06, DD-PBE0, HISS, with the search for lower states, in our DFT code, 10 runs (172 atoms): 40 to 61 s each on one H200.", "HSE06 saddle search and single point, in our DFT code, 5 runs (172 atoms): 29 to 40 s each on one H200.", "r²SCAN relaxation and single point, in our DFT code, 6 runs (172 atoms): 235 to 431 s each on 8 vCPUs (AMD EPYC, Intel Xeon).", "HSE06 relaxation and single point, in our DFT code, 5 runs (172 atoms): 22 to 32 s each on one H200.", "the whole cell's rough r²SCAN force constants, by finite differences, in our DFT code, 7 runs (172 atoms): 189 to 229 s each on one H200.", "single points in HSE06, DD-PBE0, HISS, with the search for lower states, in our DFT code, 2 runs (172 atoms): 39 to 41 s each on one H100.", "HSE06 saddle search and single point, in our DFT code (172 atoms): 38 s on one H100.", "the whole cell's rough r²SCAN force constants, by finite differences, in our DFT code, 3 runs (172 atoms): 201 to 215 s each on one H100.", "HSE06 relaxation and single point, in our DFT code (172 atoms): 23 s on one H100.", "single points in r²SCAN, HSE06, DD-PBE0, HISS, with the search for lower states, in our DFT code, 4 runs (172 atoms): 41 to 62 s each on one H100."]}